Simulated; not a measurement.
{"formula": "ScMgCoPt", "space_group": "F-43m", "property": "Bader charges", "method": {"name": "r²SCAN, with Bader's analysis of the density", "program": "our DFT code", "known_error": "In our tests on over 100 crystals, our DFT code's and VASP's mean charges of an element differed by 0.01 e in the median, and by about 0.3 e at most, in perchlorates, where our DFT code's match a calculation with all the electrons."}, "notes": ["A Bader charge is not an oxidation state: in a salt it's usually smaller, and in an alloy it also counts how the atoms share the space.", "Our own script averages the atoms' charges, and gives any maximum of the density on a bond between two like atoms of a non-metal or metalloid to those atoms.", "Electrons between the atoms, as in an electride, count as an atom's unless the density has a maximum there.", "The values leave out spin–orbit coupling.", "The remaining notes are on the crystal's structure and ground state.", "r²SCAN puts the magnetic metals Cr, Fe and Co too low in energy beside many of their compounds, so one that has been made can seem unstable, most of all where that element is among its competing phases.", "r²SCAN can give a metal moments that are too large, or that the real one lacks, and can choose the wrong order."], "caution": "The crystal's structure or ground state is in some doubt; see the notes after the results.", "structure": {"cell": {"a": 6.331}, "sites": [["Sc", "4a", 0, 0, 0], ["Mg", "4b", 0.5, 0.5, 0.5], ["Co", "4c", 0.25, 0.25, 0.25], ["Pt", "4d", 0.75, 0.75, 0.75]], "relaxed_in": "r²SCAN", "starting_structure": "a calculated one from the Alexandria database"}, "values": {"mean_charges_e": {"Sc": 1.58, "Mg": 1.58, "Co": -0.78, "Pt": -2.39}, "mean_basin_volumes_Å3": {"Sc": 10.1, "Mg": 5.4, "Co": 18.6, "Pt": 29.4}}, "ground_state": {"method": "r²SCAN", "program": "our DFT code", "energy_above_hull_meV_per_atom": 73, "magnetic_order": "antiferromagnetic"}, "notes_on_the_results": {"notes": ["The remaining notes are on the crystal's structure and ground state.", "In its magnetic order, a distortion strains the crystal by up to 1.3%, which is averaged out in the structure that is given."]}, "run_times": {"this_property": ["Our DFT code, r²SCAN single point with Bader charges (16 atoms, 864 k-points, spin-polarised): 84 s on 16 vCPUs (Intel Xeon)."]}}